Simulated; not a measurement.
{"title": "On SnF₄(001), one Sn atom takes 1 NMe₃", "sort": "ligand addition", "process": "A model of a step in thermal atomic layer etching. Materials and reagents are varied systematically, so this pair needn't be a known or workable etch.", "surface": "SnF₄(001). The reacting atom is one of the top Sn atoms, chosen for its low coordination. It starts with 6 F as neighbours, of which 2 F are terminal.", "notation": "Each energy is that of its equation's right side less the left, so it's negative where energy is released. What isn't in square brackets is a gas. NMe₃ is trimethylamine.", "series": [{"series": "On fluorides and fluorinated surfaces, a metal atom takes 1 NMe₃", "what_changes": "the surface", "here": "SnF₄(001)"}, {"series": "On SnF₄(001), one Sn atom takes 1 of a neutral base", "what_changes": "the ligand", "here": "NMe₃"}, {"series": "On SnF₄(001), one Sn atom takes one NMe₃ after another", "what_changes": "their number", "here": 1}], "method": {"slab": "The slab was cut from the crystal, at r²SCAN+rVV10's lattice, as a stoichiometric and nonpolar one whose ending the learned potential PET-MAD chose. Both its sides were relaxed in r²SCAN+rVV10 before its lowest atoms were held. For this record DFT relaxed all but the 40 held atoms of the slab's 150 (Sn₃₀F₁₂₀), in a periodic cell of 12.84 by 12.84 Å at 90° (1.65 nm²) that is 30 Å high.", "dft": "Plane-wave PAW DFT in our DFT code, with a cutoff of 570 eV (around which the plane waves fade out), the Γ point alone, Gaussian smearing of 0.02 eV and a dipole correction. Each gas is one molecule in a box, at the same cutoff. Structures were converged on r²SCAN+rVV10's own forces, to 0.03 eV/Å unless a doubt says otherwise, by our optimiser, in which a learned potential only chooses the next point. Each energy is then a single point with a search for lower electronic states, magnetic ones included. The values in HSE06-D3(BJ), rev-vdW-DF2, RPBE and ωB97M-V are such single points on r²SCAN+rVV10's structures, and not those methods' own minima or saddles. RPBE has no dispersion term, so can put a state that dispersion binds, as it does a large adsorbed molecule, far too high.", "search": "Each changed surface was searched with the potential PET-MAD-S 1.6, learned from r²SCAN without spin, with D3(BJ) added, in 144 to 480 relaxations from random starts, short hot dynamics, ligands placed anew and hops of anions. Only forms in which every ligand is whole and bonded to the reacting atom, and no other metal atom has moved by over 1.6 Å, were counted. Those counts include a deeper search, from new starts and with more moves of anions, for the surface without its Sn atom and 4 F. The vacancy was also searched without the limit on moves, which gained 0.1 eV at most. Molecules' shapes and spins were searched with the learned potential OrbMol-v2. DFT relaxed the lowest one or few of each, and its own lowest is given. A lower form may exist.", "crystal": "The bulk crystal is SnF₄ in the space group I4/mmm, relaxed in r²SCAN+rVV10, with a 6×6×7 mesh of k-points."}, "known_errors": ["This sort of step hasn't been checked against measurements on surfaces.", "A search with twice the effort and another seed led DFT to a form of one of the changed surfaces over 0.1 eV lower in 11 of 46 repeated cases (by up to 1.33 eV). Those repeats were made without any deeper search. On halides, slabs with 1.5 to 2.1 times the atoms changed 12 cases' energies by 0.076 eV on average (2.1% of their mean size), and by at most 0.22. VASP, on the same structures and where it found the same total moments, changed 26 cases' energies by 0.035 eV on average (1.3% of their mean size), and by at most 0.18. A finer k-mesh changed 24 cases' energies by 0.007 eV on average (0.2% of their mean size), and by at most 0.08.", "With two or more ligands on the atom, one search alone can miss a far lower form. ", "Molecules and crystals passed our check of the changes between like cases, against measured or tabulated enthalpies, which include the vibrations that these energies lack. r²SCAN+rVV10's mean errors, with their shares of the enthalpies' mean size, were 0.17 eV (5%) for 19 sublimations of halides, 0.10 eV (9%) for 13 gaseous dimers and adducts, 0.31 eV (33%) for 9 gas reactions that each exchange two to four F for Cl (half of it from InF₃ alone) and 0.33 eV (35%) for 4 reactions that form gaseous acetylacetonates. In the first two groups its values mostly lie above the enthalpies. On r²SCAN+rVV10's structures the four shares were 4, 8, 50 and 52% in HSE06-D3(BJ); 11, 10, 39 and 46% in rev-vdW-DF2; 43, 42, 41 and 53% in RPBE; 4, 5, 35 and 24% in ωB97M-V.", "Energies are electronic ones, extrapolated to no smearing, with no zero-point, thermal or entropy terms and no spin–orbit coupling. They hold for this slab and coverage, and the slab's size wasn't varied for this case.", "These are differences between minima. No barrier was calculated, nor any decomposition of the ligands, and each gas is the one written molecule, though some would condense or form larger ones."], "values": [{"quantity": "energy to take up the last ligand", "definition": "[the starting surface] + NMe₃ → [the surface with 1 NMe₃ on its Sn atom]", "eV": {"r²SCAN+rVV10": -1.93, "HSE06-D3(BJ)": -1.6, "rev-vdW-DF2": -1.95, "RPBE": -0.93, "ωB97M-V": -1.9}, "agreement": "The 4 methods with dispersion agree on the sign, and span 0.35 eV, or 18% of r²SCAN+rVV10's value. RPBE, without dispersion, has the same sign as r²SCAN+rVV10."}, {"quantity": "energy for the atom to leave with its ligands", "definition": "[the surface with 1 NMe₃ on its Sn atom] → [the surface without its Sn atom and 4 F] + SnF₄(NMe₃)", "eV": {"r²SCAN+rVV10": 4.84, "HSE06-D3(BJ)": 4.19, "rev-vdW-DF2": 3.8, "RPBE": 1.5, "ωB97M-V": 4.64}, "agreement": "The 4 methods with dispersion agree on the sign, and span 1.04 eV, or 21% of r²SCAN+rVV10's value. RPBE, without dispersion, has the same sign as r²SCAN+rVV10."}, {"quantity": "energy for the atom to leave as its plain halide", "definition": "[the starting surface] → [the surface without its Sn atom and 4 F] + SnF₄", "eV": {"r²SCAN+rVV10": 4.56, "HSE06-D3(BJ)": 4.04, "rev-vdW-DF2": 3.28, "RPBE": 1.47, "ωB97M-V": 4.3}, "agreement": "The 4 methods with dispersion agree on the sign, and span 1.28 eV, or 28% of r²SCAN+rVV10's value. RPBE, without dispersion, has the same sign as r²SCAN+rVV10."}, {"quantity": "energy of the whole removal from this site", "definition": "[the starting surface] + NMe₃ → [the surface without its Sn atom and 4 F] + SnF₄(NMe₃)", "eV": {"r²SCAN+rVV10": 2.91, "HSE06-D3(BJ)": 2.59, "rev-vdW-DF2": 1.85, "RPBE": 0.57, "ωB97M-V": 2.74}, "agreement": "The 4 methods with dispersion agree on the sign, and span 1.06 eV, or 36% of r²SCAN+rVV10's value. RPBE, without dispersion, has the same sign as r²SCAN+rVV10."}, {"quantity": "energy of the whole removal from the bulk crystal", "definition": "[one Sn atom's share of the bulk crystal] + NMe₃ → SnF₄(NMe₃)", "eV": {"r²SCAN+rVV10": 0.48, "HSE06-D3(BJ)": 0.29, "rev-vdW-DF2": 0.04, "RPBE": -0.6, "ωB97M-V": 0.41}, "agreement": "The 4 methods with dispersion agree on the sign, and span 0.44 eV, or 92% of r²SCAN+rVV10's value. RPBE, without dispersion, has the opposite sign to r²SCAN+rVV10."}], "states": {"about": "All of these are r²SCAN+rVV10's, unless a key names another method. An atom's number is its place in the cell, and a bonded neighbour is any atom within about 1.3 times the sum of the covalent radii. A slab's gap and edges are those of the whole thin slab at its k-points, surface states and underside included, so they aren't the material's own. Where a molecule has no bound empty level, its LUMO is a state of its box. The dipole is the whole cell's, and is positive where its positive end is on top. Numbers differ from state to state. Positions are those of the reacting atom, its ligands and their bonded neighbours, or of the atoms around a vacancy, with the vacuum along +z.", "each": [{"state": "the starting surface", "formula": "Sn₃₀F₁₂₀", "bonded_neighbours_Å": {"Sn13": "F79 1.87, F80 1.89, F78 2.03, F83 2.03, F117 2.03, F92 2.03"}, "bonds_that_tie_it_to_the_surface_Å": {"Sn13": [2.03, 2.03, 2.03, 2.03]}, "bader_charges_e": {"Sn13": 2.87}, "gap_eV": {"r²SCAN+rVV10": 4.47, "HSE06-D3(BJ)": 5.94}, "band_edges_from_the_vacuum_eV": {"r²SCAN+rVV10": {"highest_filled": -11.32, "lowest_empty": -6.85}, "HSE06-D3(BJ)": {"highest_filled": -12.55, "lowest_empty": -6.61}}, "dipole_e_Å": 0.0, "positions_Å": "Sn13 6.42 0.00 15.54; F78 7.06 1.93 15.56; F79 6.42 0.00 17.41; F80 6.42 0.00 13.65; F83 8.35 -0.64 15.56; F92 5.78 -1.93 15.56; F117 4.49 0.64 15.56"}, {"state": "the surface with 1 NMe₃ on its Sn atom", "formula": "Sn₃₀C₃H₉NF₁₂₀", "other_starts_relaxed_by_dft_lie_higher_by_eV": [0.0, 0.04], "bonded_neighbours_Å": {"Sn13": "F80 1.89, F79 2.09, F78 2.10, F117 2.11, F83 2.12, F92 2.17, N151 2.19"}, "bonds_that_tie_it_to_the_surface_Å": {"Sn13": [2.09, 2.1, 2.11, 2.12, 2.17]}, "ligands'_bonds_to_metal_atoms_Å": ["NMe₃: N151–Sn13 2.19"], "rise_from_its_starting_place_Å": 0.25, "bader_charges_e": {"Sn13": 2.72, "N151": -1.11, "sum over the ligands": 0.37}, "gap_eV": {"r²SCAN+rVV10": 4.33, "HSE06-D3(BJ)": 5.31}, "band_edges_from_the_vacuum_eV": {"r²SCAN+rVV10": {"highest_filled": -9.79, "lowest_empty": -5.46}, "HSE06-D3(BJ)": {"highest_filled": -10.52, "lowest_empty": -5.21}}, "dipole_e_Å": 1.28, "positions_Å": "Sn13 6.49 0.27 15.79; F78 5.96 2.29 16.00; F79 8.14 1.52 16.03; F80 6.50 0.26 13.90; F83 8.24 -0.93 15.68; F92 5.81 -1.79 15.65; F117 4.38 0.40 15.67; N151 6.34 -0.08 17.95; C152 7.29 -1.15 18.37; C153 4.95 -0.51 18.33; C154 6.67 1.17 18.68; H155 7.06 -2.08 17.85; H156 7.16 -1.30 19.44; H157 8.31 -0.84 18.17; H158 4.25 0.29 18.12; H159 4.69 -1.42 17.81; H160 4.97 -0.70 19.41; H161 6.59 0.95 19.75; H162 5.97 1.95 18.42; H163 7.68 1.49 18.45"}, {"state": "NMe₃", "formula": "C₃H₉N", "bader_charges_e": {"N1": -1.03}}, {"state": "the surface without its Sn atom and 4 F", "formula": "Sn₂₉F₁₁₆", "other_starts_relaxed_by_dft_lie_higher_by_eV": [0.0, 0.07, 0.16], "bonded_neighbours_Å": {"F82": "Sn4 1.90", "F78": "Sn21 1.90", "F77": "Sn10 1.86", "F79": "Sn20 1.90", "Sn21": "F113 1.88, F78 1.90, F114 1.92, F123 2.08, F112 2.10, F143 2.13", "Sn15": "F92 1.86, F93 1.88, F102 2.00, F124 2.01, F91 2.04", "Sn10": "F77 1.86, F70 1.88, F67 2.00, F68 2.01, F69 2.04", "Sn20": "F105 1.89, F79 1.90, F111 2.02, F75 2.03, F99 2.04, F110 2.04"}, "gap_eV": {"r²SCAN+rVV10": 3.42, "HSE06-D3(BJ)": 4.88}, "dipole_e_Å": 0.05, "positions_Å": "Sn10 7.72 16.62 15.20; Sn15 5.11 9.08 15.18; Sn20 5.14 15.41 11.73; Sn21 2.71 14.12 15.61; F77 7.22 15.30 16.40; F78 4.50 13.52 15.63; F79 5.30 15.49 13.62; F82 8.34 12.18 15.63"}, {"state": "SnF₄(NMe₃)", "formula": "SnC₃H₉NF₄", "bonded_neighbours_Å": {"Sn1": "F3 1.90, F2 1.92, F4 1.92, F5 1.92, N6 2.26"}, "bader_charges_e": {"Sn1": 2.68, "F2": -0.73, "F3": -0.71, "F4": -0.73, "F5": -0.73, "N6": -1.09}, "homo_lumo_gap_eV": {"r²SCAN+rVV10": 5.62, "HSE06-D3(BJ)": 6.66}, "positions_Å": "Sn1 7.86 7.92 7.81; F2 9.03 9.11 6.85; F3 7.04 7.17 6.26; F4 8.56 6.27 8.49; F5 6.24 8.63 8.57; N6 8.83 8.82 9.64; C7 10.28 8.56 9.60; C8 8.24 8.20 10.85; C9 8.58 10.28 9.65; H10 10.76 8.99 10.48; H11 10.45 7.49 9.58; H12 10.70 9.01 8.70; H13 8.71 8.64 11.74; H14 7.17 8.39 10.87; H15 8.42 7.13 10.82; H16 9.05 10.72 10.54; H17 7.51 10.46 9.68; H18 9.01 10.72 8.76"}, {"state": "SnF₄", "formula": "SnF₄", "bonded_neighbours_Å": {"Sn1": "F5 1.88, F4 1.88, F2 1.88, F3 1.88"}, "bader_charges_e": {"Sn1": 2.72, "F5": -0.68}}]}, "run_times": ["r²SCAN+rVV10 relaxation in our DFT code, with the learned potential PET-MAD choosing the steps, 13 runs (145 to 163 atoms): 55 to 262 s each on 16 vCPUs (AMD EPYC, Intel Xeon).", "r²SCAN+rVV10 single point in our DFT code, with a search for lower electronic states, 13 runs (145 to 163 atoms): 74 to 233 s each on 16 vCPUs (AMD EPYC, AMD EPYC 9755, Intel Xeon 6975P-C).", "search for low forms with the learned potential PET-MAD and D3(BJ), 5 runs (145 to 163 atoms): 1,946 to 8,498 s each on 16 vCPUs (AMD EPYC, Intel Xeon).", "search for low forms with the learned potential PET-MAD and D3(BJ) (150 atoms): 3,029 s on 32 vCPUs (AMD EPYC).", "rev-vdW-DF2 single point in our DFT code, with a search for lower electronic states, 4 runs (145 to 163 atoms): 54 to 217 s each on 16 vCPUs (AMD EPYC, Intel Xeon).", "RPBE single point in our DFT code, with a search for lower electronic states, 4 runs (145 to 163 atoms): 41 to 117 s each on 16 vCPUs (AMD EPYC, Intel Xeon 6975P-C).", "HSE06-D3(BJ) single point in our DFT code, with a search for lower electronic states, 2 runs (145 to 150 atoms): 19 to 20 s each on one H200.", "ωB97M-V single point in our DFT code, with a search for lower electronic states, 2 runs (145 to 150 atoms): 34 to 40 s each on one H200.", "HSE06-D3(BJ) single point in our DFT code, with a search for lower electronic states (163 atoms): 27 s on one H100.", "ωB97M-V single point in our DFT code, with a search for lower electronic states (163 atoms): 63 s on one H100.", "search for a molecule's low forms with the learned potential OrbMol-v2, 3 runs (5 to 18 atoms): 13 to 33 s each on 8 vCPUs (AMD EPYC).", "r²SCAN+rVV10 relaxation of a molecule in our DFT code, with the learned potential OrbMol-v2 choosing the steps, 3 runs (5 to 18 atoms): 15 to 61 s each on 16 vCPUs (AMD EPYC, Intel Xeon).", "r²SCAN+rVV10 single point of a molecule in our DFT code, with a search for lower electronic states, 2 runs (5 to 13 atoms): 35 to 40 s each on 8 vCPUs (AMD EPYC).", "rev-vdW-DF2 single point of a molecule in our DFT code, with a search for lower electronic states, 2 runs (5 to 13 atoms): 20 to 22 s each on 8 vCPUs (AMD EPYC).", "RPBE single point of a molecule in our DFT code, with a search for lower electronic states, 2 runs (5 to 13 atoms): 10 to 11 s each on 8 vCPUs (AMD EPYC).", "HSE06-D3(BJ) single point of a molecule in our DFT code, with a search for lower electronic states (13 atoms): 30 s on 8 vCPUs (AMD EPYC).", "ωB97M-V single point of a molecule in our DFT code, with a search for lower electronic states (13 atoms): 89 s on 8 vCPUs (AMD EPYC).", "r²SCAN+rVV10 single point of a molecule in our DFT code, with a search for lower electronic states (18 atoms): 61 s on 16 vCPUs (Intel Xeon).", "rev-vdW-DF2 single point of a molecule in our DFT code, with a search for lower electronic states (18 atoms): 29 s on 16 vCPUs (AMD EPYC).", "RPBE single point of a molecule in our DFT code, with a search for lower electronic states (18 atoms): 20 s on 16 vCPUs (AMD EPYC).", "HSE06-D3(BJ) single point of a molecule in our DFT code, with a search for lower electronic states (18 atoms): 14 s on one H100.", "ωB97M-V single point of a molecule in our DFT code, with a search for lower electronic states (18 atoms): 35 s on one H100.", "HSE06-D3(BJ) single point of a molecule in our DFT code, with a search for lower electronic states (5 atoms): 10 s on one H200.", "ωB97M-V single point of a molecule in our DFT code, with a search for lower electronic states (5 atoms): 13 s on one H200.", "HSE06-D3(BJ) single point in our DFT code, with a search for lower electronic states (145 atoms): 587 s on 16 vCPUs (Intel Xeon 6975P-C).", "ωB97M-V single point in our DFT code, with a search for lower electronic states (145 atoms): 1,337 s on 16 vCPUs (AMD EPYC).", "r²SCAN+rVV10 single point of the bulk crystal in our DFT code, with a search for lower electronic states (5 atoms): 7 s on 16 vCPUs (AMD EPYC).", "rev-vdW-DF2 single point of the bulk crystal in our DFT code, with a search for lower electronic states (5 atoms): 5 s on 16 vCPUs (AMD EPYC).", "RPBE single point of the bulk crystal in our DFT code, with a search for lower electronic states (5 atoms): 6 s on 16 vCPUs (AMD EPYC).", "HSE06-D3(BJ) single point of the bulk crystal in our DFT code, with a search for lower electronic states (5 atoms): 16 s on one H200.", "ωB97M-V single point of the bulk crystal in our DFT code, with a search for lower electronic states (5 atoms): 18 s on one H100."]}